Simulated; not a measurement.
{"formula": "LaTe2S", "space_group": "Cmcm", "property": "orbital make-up of the electronic states", "method": {"name": "r²SCAN+rVV10, with Löwdin's projections of the states", "program": "our DFT code", "known_error": "In our tests on 61 crystals, our DFT code and VASP agreed within 0.05 eV on a centre and 1 point on a share nine times in ten, but another choice of orbitals often changes a share by 10 to 60% of itself, and typically moves a centre by 0.1 eV, or by 0.3 for an early metal's d and 0.7 for a metal's p."}, "notes": ["Our DFT code projects the states on free atoms' orbitals, made orthogonal by Löwdin's method, and our own script averages over energy, so counts and shares are approximate.", "A shell's centre is the mean energy of the middle 80% of its filled states, over all its element's atoms, and its marks are the means around their 10% and 90% points. Its count includes its share of the bonds, so a formally empty shell has one too.", "Energies are from the Fermi level, and states are counted down to −12 eV, or −17 for La 5d, Te 5s, Te 5p and S 3p. A shell may have gaps between its marks, so its centre is a mean and needn't be a level. Weight in a distant band can pull a mark far out, and the centre too.", "Densities of states are of both spins, and are converged to about 5%, except beside narrow peaks and in dips. Those at the Fermi level are averaged over about 0.1 eV, so beside a steep edge they take in its tail.", "The rest of the states lies in shells that aren't named, such as most elements' outer s, or in no orbital, as between the atoms. Most metals' empty p shells aren't projected on, so their neighbours' counts and shares take in part of that weight.", "The d shell of La is wide enough to take in part of the neighbours' states, so its weight in the filled states and at the Fermi level can be too high.", "The f shell of La is empty in the free atom, so its count is mixed in from other states, and its weight in the filled states and at the Fermi level depends much on the projection.", "These states are calculated without spin–orbit coupling, which would split Te 5p."], "values": {"filled_shells": {"La 5d": {"electrons_per_atom": 1.8, "centre_eV": null, "lower_mark_eV": null, "upper_mark_eV": -1.4}, "La 4f": {"electrons_per_atom": 0.2, "centre_eV": -2.2, "lower_mark_eV": -3.8, "upper_mark_eV": -0.9}, "Te 5s": {"electrons_per_atom": 1.9, "centre_eV": -11.43, "lower_mark_eV": -13.4, "upper_mark_eV": -6.1}, "Te 5p": {"electrons_per_atom": 4.1, "centre_eV": -3.19, "lower_mark_eV": null, "upper_mark_eV": -1.0}, "S 3p": {"electrons_per_atom": 4.7, "centre_eV": -3.1, "lower_mark_eV": -4.1, "upper_mark_eV": -1.9}}, "states_at_the_fermi_level_per_eV_per_atom": 0.16, "mean_states_per_eV_per_atom_in_ranges_from_the_fermi_level": {"−1.5 to 0 eV": 0.34, "−0.3 to 0 eV": 0.17, "0 to 0.3 eV": 0.16, "0 to 1.5 eV": 0.23}, "shares_at_the_fermi_level_percent": {"Te 5p": 79, "Te 5s": 8, "La 5d": 4, "La 4f": 3, "S 3p": 2, "the rest": 4}, "states_at_the_fermi_level_per_eV_per_atom_of_its_element": {"La 5d": 0.026, "La 4f": 0.021, "Te 5s": 0.026, "Te 5p": 0.25, "S 3p": 0.011}}, "structure": {"cell": {"a": 4.27, "b": 25.263, "c": 4.255}, "sites": [["La", "4c", 0, 0.1817, 0.25], ["Te", "4c", 0, 0.5746, 0.25], ["Te", "4c", 0, 0.9255, 0.25], ["S", "4c", 0, 0.2955, 0.25]], "relaxed_in": "r²SCAN+rVV10", "starting_structure": "a calculated one from the Open Quantum Materials Database"}, "ground_state": {"method": "r²SCAN+rVV10", "program": "our DFT code", "energy_above_hull_meV_per_atom": 0, "magnetic_order": "none"}, "notes_on_the_results": {"notes": ["Part of La 5d lies far down, among the s bands, which pull its lower mark down to −11.4 eV, and can pull its centre too, which comes out at −3.82 eV, so neither is given as a value.", "Part of Te 5p lies far down, among the s bands, which pull its lower mark down to −6.8 eV, so that isn't given as a value.", "Within 1.5 eV of the Fermi level the density of states, per eV and atom and averaged over about 0.1 eV, is highest (0.75) at the lower end of that range. Within 1.5 eV of the Fermi level it is lowest (0.16) at the Fermi level."]}, "run_times": {"this_property": ["Our DFT code, r²SCAN+rVV10 single point with density of states (8 atoms, 648 k-points, 16×16×16 k-mesh for the density of states): 53 s on 16 vCPUs (AMD EPYC)."]}}